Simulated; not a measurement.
{"formula": "Sc2Mo3Ge4", "space_group": "Pnma", "property": "relaxed structure and formation energy", "method": {"name": "r²SCAN", "program": "dft", "known_error": "On alloys and other crystals with few anions or none in our tests, it missed measured formation enthalpies by 0.05 eV per atom and volumes by 1.5% on average. Its competing phases and elements may have used any of our builds. Put on one zero, their energies agreed within 0.13 meV per atom in nine of ten, but about one magnetic run in fifty ended in another state."}, "notes": ["A learned potential took the relaxation's first steps, and DFT finished it. No distortion of lower symmetry was looked for, except any that an order of spins or orbitals brings, so the crystal may be unstable against one.", "The hull is built from a list of measured and predicted phases of these elements, in the same method. Most of those were relaxed by a learned potential and then loosely by DFT, which in a few left the potential's cell as it was.", "In our tests the cohesive energies of 22 transition metals missed by 0.4 eV per atom on average, and a compound carries its elements' errors in proportion.", "The states at the Fermi level are averaged over about 0.1 eV.", "A label such as Mo1 counts that element's sites, in the structure's order.", "The formation energy is relative to hcp Sc (ferromagnetic in r²SCAN, unlike the real metal; the moments lower that metal by about 40 meV per Sc atom), bcc Mo and diamond Ge.", "Our list of phases has no other structure of this formula, so none was compared."], "structure": {"cell": {"a": 6.688, "b": 12.852, "c": 6.897}, "sites": [["Sc", "8d", 0.0105, 0.0905, 0.1734], ["Mo", "4c", 0.1634, 0.25, 0.5029], ["Mo", "8d", 0.1702, 0.6256, 0.343], ["Ge", "4c", 0.0292, 0.25, 0.8779], ["Ge", "4c", 0.3072, 0.25, 0.1524], ["Ge", "8d", 0.1757, 0.0456, 0.5418]], "relaxed_in": "r²SCAN", "before_relaxation": {"source": "a calculated one from the Materials Project", "space_group": "Pnma", "cell": {"a": 6.734, "b": 12.908, "c": 6.932}, "sites": [["Sc", "8d", 0.0103, 0.0923, 0.1736], ["Mo", "4c", 0.1686, 0.25, 0.5], ["Mo", "8d", 0.1636, 0.6255, 0.3386], ["Ge", "4c", 0.0355, 0.25, 0.8778], ["Ge", "4c", 0.3105, 0.25, 0.1479], ["Ge", "8d", 0.1781, 0.0446, 0.5395]]}}, "values": {"formation_energy_eV_per_atom": -0.572, "energy_above_hull_meV_per_atom": 0, "cohesive_energy_eV_per_atom": 5.07, "band_gap_eV": 0.0, "states_at_fermi_level_per_eV_per_atom": 0.34, "unenhanced_sommerfeld_coefficient_mJ_per_K2_per_mol_of_atoms": 0.79, "density_g_per_cm3": 7.49, "volume_Å3_per_atom": 16.47, "magnetic_order": "none", "dimensions_of_bonding": 3, "is_polar": false, "nearest_neighbours_Å": {"Mo–Ge": 2.54, "Sc–Ge": 2.74}, "neighbours": {"Sc": "7 Ge at 2.74 to 2.91 Å, 4 Mo at 3.16 to 3.33 Å and 3 Sc (1 at 3.34 and 2 at 3.51 Å)", "Mo1": "6 Ge at 2.58 to 2.74 Å, 4 Mo (2 at 2.94 and 2 at 3.05 Å) and 4 Sc (2 at 3.23 and 2 at 3.33 Å)", "Mo2": "6 Ge at 2.54 to 2.67 Å, 3 Mo (1 at 2.94, 1 at 3.05 and 1 at 3.20 Å) and 2 Sc at 3.16 and 3.20 Å", "Ge1": "6 Mo (5 at 2.58 and 1 at 2.74 Å), 1 Ge at 2.65 Å and 2 Sc at 2.89 Å", "Ge2": "4 Mo (1 at 2.60, 1 at 2.61 and 2 at 2.67 Å), 1 Ge at 2.65 Å and 4 Sc (2 at 2.74 and 2 at 2.86 Å)", "Ge3": "4 Mo at 2.54 to 2.65 Å, 1 Ge at 2.69 Å and 4 Sc at 2.75 to 2.91 Å"}, "lowest_mixture_of_other_formulas": [{"formula": "ScGe", "space_group": "Cmcm", "share_of_atoms": 0.444, "formation_energy_eV_per_atom": -0.895, "structure_is_from": "the Materials Project"}, {"formula": "Mo3Ge", "space_group": "Pm-3n", "share_of_atoms": 0.356, "formation_energy_eV_per_atom": -0.155, "structure_is_from": "the Materials Project"}, {"formula": "MoGe2", "space_group": "Pnma", "share_of_atoms": 0.2, "formation_energy_eV_per_atom": -0.144, "structure_is_from": "the Materials Project"}], "energy_above_that_mixture_meV_per_atom": -90}, "notes_on_the_results": {"notes": ["The relaxed crystal is itself among the listed phases, one from the Materials Project, and the Materials Project or the COD lists a sample in its space group.", "No lower state came from starting with parallel spins."]}, "run_times": {"relaxation_and_ground_state": ["The learned potential PET-MAD, first guess at the structure, which DFT may not use (36 atoms): 15 s on 4 vCPUs (Intel Xeon).", "r²SCAN single point, 5 runs (36 atoms): from 13 s (18 k-points, spin-polarised) to 36 s (72 k-points, spin-polarised, light settings) on 16 vCPUs (AMD EPYC), summing to 1.9 min.", "r²SCAN relaxation (36 atoms, 64 k-points, 5 steps): 37 s on 16 vCPUs (AMD EPYC).", "r²SCAN single point with band energies (36 atoms, 72 k-points, bands at 107 k-points): 64 s on 16 vCPUs (AMD EPYC).", "Together these used 58 vCPU-minutes."]}}